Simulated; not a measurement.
{"material": "amorphous SiO₂/largely crystalline HfO₂ with an oxide layer of W, at 3.6×10¹⁴ cations/cm²", "family": "thinner and thicker dipole layers between amorphous silica and largely crystalline hafnia", "design": {"dopant": "W", "codopant": null, "share": 50, "cations": 4}, "added_cations_1e14_per_cm2": {"W": 3.63}, "method": "Learned potentials made this structure. NEP89 quenched the two films, and PET-MAD relaxed them, and then, with every mass set to 25 u, melted the middle of the stack at 5000 K, held it at 3200 K for 4.5 ps, cooled it to 1400 K in 9 ps and then to 100 K, and relaxed it. r²SCAN at 500 eV (PAW, Γ point, dipole correction) then relaxed it for up to 12 steps, towards 0.12 eV/Å. Atoms tagged 0 stayed where the potentials put them, and those tagged 2 moved as one body. The undoped stacks' and crystalline oxides' values were calculated beforehand in the DFT code, with the same PAW files. A threshold shift is the vacuum step of a blank, which is the same stack with a layer of HfO₂, less this stack's. The blank's layer has as many cations as this one. What HSE06 adds to the blank is taken from a blank with eight. No cell was tested for whether bonds still join the silica to the hafnia.", "check_against_measurements": "At this dose the method failed its check. With La, Al and Y, mean shifts from the blank were 0.165 V off, where predicting no shift gives 0.166, though the three came out in the measured order. From the stack with no layer, which wasn't the check's zero, they were 0.05 V off. The measured values were interpolated or scaled from other doses, and the other elements and quantities are unchecked at this one. No measured shift was compared for W.", "limits": "There is no silicon channel, gate metal or fixed charge, and the layer was put at the interface by hand. The potentials have no explicit long-range electrostatics. PET-MAD's energies favour large dipoles more than r²SCAN's do, so it probably exaggerates differences between layers. The slab's free faces can set its gap. The melt's height is fixed by an assumed volume for each oxide, which the added thickness mostly repeats.", "note": "This is one small glass. Its step scatters from glass to glass by 0.6 to 1.2 V, depending on the layer, so only the mean of many is a prediction. A state's shares are as the DFT code divides it among the atoms, and another division would give other shares.", "zero_of_the_shifts": "The blank only adds HfO₂ to HfO₂, which should shift nothing, yet its vacuum step lies 0.21 ± 0.05 V from that of the stack with no layer, for an unknown cause. So the zero of these shifts is unsure by about that much, and those from the blank were mostly more negative than the measured ones. This layer's mean shift is negative from the blank and positive from the stack with no layer, so the calculation doesn't show which way it moves a threshold.", "threshold_shift_of_all_cells_V": {"mean": -0.189, "standard_error": 0.075, "cells": 126, "mean_from_the_stack_with_no_layer": 0.023}, "r2SCAN": {"vacuum_step_hafnia_less_silica_eV": -2.487, "slab_gap_eV": 2.797, "highest_filled_state_shares": {"O": 0.95, "Si": 0.02, "Hf": 0.02, "W": 0.01}, "lowest_empty_state_shares": {"O": 0.35, "Si": 0.0, "Hf": 0.08, "W": 0.57}, "threshold_shift_V": 1.215, "largest_force_left_eV_per_angstrom": 0.1, "dopants": {"W": {"effective_coordination_number": 4.54, "oxygen_bond_angstrom": 1.848, "share_of_its_oxygens_on_Si": 0.26, "share_of_its_oxygens_on_Hf": 0.58}}, "Si_O_Si_bridges": 43, "oxygens_on_one_Si": 10, "O_O_bonds": 0}, "structure_from_the_learned_potentials": {"cell_angstrom": [10.5, 10.5, 29.0], "elements": "O Si O O O Si Si Si Si O O Si O O O O Si O O O O O O Si O Si O O O O O Si O O O O Si O O Si O O Si O Si Si O O O Si Si Si Si O Si Si O Si O O O Si Si O O O O O O O O O O Hf O O O Hf Hf Hf O O O Hf O O O O Hf Hf Hf Hf O Hf Hf O O O O O Hf Hf O O O Hf Hf Hf O O O O O O O Hf O O O O O O O Hf O O Hf Hf Hf O O Hf O O O O Hf O O O O O O Hf O O W O O O O O O W W O O W O O", "tags": "1001110111111100000110001101011101111010101110000101000111010000011100012222111221212111111121221122212122212222111211122112121221112211221122121111111111111111", "positions_angstrom": [[3.296, 1.666, 11.985], [4.524, 10.298, 6.027], [1.972, 4.996, 6.573], [3.26, 0.109, 9.862], [1.276, 4.9, 10.418], [4.093, 3.055, 12.254], [3.104, 3.962, 7.143], [7.17, 4.225, 15.18], [6.283, 9.126, 11.185], [1.044, 0.433, 11.11], [9.567, 6.558, 10.476], [0.271, 0.147, 12.488], [2.096, 2.511, 9.849], [7.15, 4.724, 11.002], [4.598, 0.019, 7.665], [3.506, 0.895, 5.364], [0.924, 6.164, 7.038], [7.426, 4.479, 6.42], [9.435, 8.549, 8.737], [7.466, 4.027, 13.591], [6.662, 0.172, 11.515], [1.912, 10.171, 6.969], [0.801, 6.593, 8.608], [9.848, 1.529, 6.371], [3.716, 5.421, 15.657], [8.525, 7.543, 9.748], [3.828, 8.836, 5.803], [8.125, 2.39, 11.562], [4.62, 3.964, 6.476], [6.182, 8.05, 17.614], [3.083, 8.379, 13.257], [0.67, 6.396, 10.247], [3.237, 8.404, 8.322], [3.401, 1.26, 17.53], [7.701, 8.432, 10.813], [4.653, 6.238, 13.425], [2.425, 1.175, 10.696], [7.57, 10.186, 7.62], [5.665, 2.81, 12.164], [2.565, 8.672, 6.847], [9.182, 0.158, 12.37], [9.697, 3.078, 6.778], [7.108, 3.529, 12.108], [5.648, 8.488, 12.514], [4.548, 7.868, 13.518], [2.15, 1.126, 6.247], [9.974, 0.565, 7.685], [9.91, 5.659, 6.654], [6.497, 2.114, 7.007], [2.578, 4.06, 9.982], [7.138, 0.727, 6.437], [8.137, 0.802, 11.315], [8.919, 4.444, 7.126], [8.658, 4.427, 8.745], [4.135, 9.626, 8.95], [7.291, 4.993, 9.417], [5.314, 9.043, 9.884], [3.502, 5.255, 14.079], [6.092, 4.233, 8.622], [0.738, 9.383, 13.323], [2.488, 2.455, 7.143], [8.942, 10.105, 8.503], [6.124, 3.7, 7.079], [1.508, 7.546, 6.364], [8.492, 1.073, 5.592], [7.376, 6.594, 9.076], [8.688, 0.432, 9.854], [1.299, 7.304, 11.452], [3.309, 4.565, 8.608], [6.03, 0.002, 5.491], [0.724, 1.404, 5.514], [3.697, 4.155, 11.134], [3.62, 2.723, 21.818], [5.37, 3.84, 22.099], [0.124, 5.25, 21.618], [5.364, 5.21, 23.568], [0.59, 6.765, 18.533], [7.321, 0.636, 19.551], [7.026, 4.769, 19.446], [7.123, 1.256, 23.209], [7.121, 10.5, 21.627], [5.714, 5.226, 17.93], [1.869, 10.46, 23.581], [5.291, 2.448, 17.447], [7.118, 7.974, 21.81], [5.411, 9.263, 19.96], [1.931, 9.379, 19.973], [5.997, 3.262, 15.78], [1.785, 7.875, 17.415], [3.638, 0.056, 19.352], [0.102, 5.19, 19.473], [1.932, 2.749, 18.14], [3.609, 5.25, 21.618], [9.093, 2.607, 17.373], [8.874, 3.838, 22.102], [8.867, 5.213, 23.569], [3.376, 9.268, 17.681], [5.326, 3.933, 20.077], [8.876, 10.461, 23.579], [5.371, 10.461, 23.582], [5.368, 9.091, 22.109], [3.909, 5.27, 19.321], [3.617, 10.499, 21.625], [8.249, 0.476, 17.59], [0.123, 2.723, 21.82], [3.614, 6.502, 23.203], [1.871, 3.841, 22.106], [0.387, 0.25, 19.562], [0.122, 0.001, 21.621], [0.117, 7.975, 21.813], [5.374, 2.403, 23.629], [1.863, 7.654, 23.633], [7.999, 6.592, 19.184], [2.056, 5.783, 13.598], [7.254, 2.837, 18.365], [3.622, 1.254, 23.209], [3.08, 0.727, 14.747], [9.76, 1.327, 15.644], [8.052, 9.174, 19.693], [1.873, 2.403, 23.636], [5.368, 7.651, 23.631], [8.894, 4.174, 19.99], [6.728, 5.766, 15.445], [7.116, 6.504, 23.198], [0.286, 1.397, 17.91], [7.113, 5.249, 21.613], [5.2, 6.458, 16.411], [8.869, 9.091, 22.105], [0.123, 1.252, 23.209], [2.066, 1.444, 19.723], [3.352, 6.66, 17.994], [4.183, 10.113, 16.045], [7.125, 2.724, 21.815], [8.864, 7.653, 23.63], [5.677, 0.651, 16.514], [3.689, 3.712, 17.997], [1.866, 9.091, 22.106], [3.616, 7.974, 21.819], [10.117, 6.956, 13.621], [5.37, 1.246, 19.27], [1.867, 5.211, 23.58], [8.872, 2.404, 23.636], [9.103, 1.262, 19.944], [0.117, 6.505, 23.203], [4.864, 8.306, 15.143], [0.026, 9.296, 18.061], [9.645, 10.184, 16.638], [0.116, 3.875, 17.959], [1.641, 2.736, 15.973], [8.956, 8.977, 15.681], [3.686, 3.695, 13.68], [1.548, 7.643, 15.494], [0.719, 1.498, 13.4], [6.678, 7.891, 19.291], [1.221, 7.487, 13.447], [5.519, 6.636, 19.994], [1.933, 4.308, 19.807], [1.377, 1.247, 15.071], [1.081, 10.198, 16.005], [8.529, 3.855, 16.005]]}, "structure_after_r2SCAN": {"cell_angstrom": [10.5, 10.5, 29.0], "elements": "O Si O O O Si Si Si Si O O Si O O O O Si O O O O O O Si O Si O O O O O Si O O O O Si O O Si O O Si O Si Si O O O Si Si Si Si O Si Si O Si O O O Si Si O O O O O O O O O O Hf O O O Hf Hf Hf O O O Hf O O O O Hf Hf Hf Hf O Hf Hf O O O O O Hf Hf O O O Hf Hf Hf O O O O O O O Hf O O O O O O O Hf O O Hf Hf Hf O O Hf O O O O Hf O O O O O O Hf O O W O O O O O O W W O O W O O", "tags": "1001110111111100000110001101011101111010101110000101000111010000011100012222111221212111111121221122212122212222111211122112121221112211221122121111111111111111", "positions_angstrom": [[3.338, 1.664, 11.935], [4.524, 10.298, 6.027], [1.972, 4.996, 6.573], [3.269, 0.12, 9.841], [1.309, 4.922, 10.447], [4.136, 3.047, 12.22], [3.104, 3.962, 7.143], [7.323, 4.18, 15.092], [6.317, 9.14, 11.153], [1.055, 0.423, 11.049], [9.59, 6.575, 10.488], [0.304, 0.168, 12.441], [2.086, 2.531, 9.846], [7.157, 4.747, 10.988], [4.598, 0.019, 7.665], [3.506, 0.895, 5.364], [0.924, 6.164, 7.038], [7.426, 4.479, 6.42], [9.435, 8.549, 8.737], [7.642, 3.991, 13.514], [6.688, 0.179, 11.519], [1.912, 10.171, 6.969], [0.801, 6.593, 8.608], [9.848, 1.529, 6.371], [3.822, 5.423, 15.583], [8.544, 7.542, 9.737], [3.828, 8.836, 5.803], [8.151, 2.398, 11.47], [4.62, 3.964, 6.476], [6.494, 7.9, 17.512], [3.165, 8.397, 13.278], [0.688, 6.403, 10.241], [3.237, 8.404, 8.322], [3.574, 1.141, 17.372], [7.731, 8.443, 10.798], [4.696, 6.2, 13.311], [2.434, 1.186, 10.663], [7.57, 10.186, 7.62], [5.715, 2.831, 12.193], [2.565, 8.672, 6.847], [9.211, 0.195, 12.378], [9.697, 3.078, 6.778], [7.163, 3.53, 12.057], [5.702, 8.466, 12.469], [4.626, 7.825, 13.467], [2.15, 1.126, 6.247], [9.974, 0.565, 7.685], [9.91, 5.659, 6.654], [6.497, 2.114, 7.007], [2.593, 4.07, 9.982], [7.138, 0.727, 6.437], [8.163, 0.806, 11.303], [8.919, 4.444, 7.126], [8.658, 4.427, 8.745], [4.135, 9.626, 8.95], [7.292, 5.003, 9.401], [5.335, 9.058, 9.868], [3.553, 5.243, 14.016], [6.092, 4.233, 8.622], [0.81, 9.417, 13.28], [2.488, 2.455, 7.143], [8.942, 10.105, 8.503], [6.124, 3.7, 7.079], [1.508, 7.546, 6.364], [8.492, 1.073, 5.592], [7.389, 6.602, 9.066], [8.716, 0.41, 9.861], [1.337, 7.332, 11.436], [3.309, 4.565, 8.608], [6.03, 0.002, 5.491], [0.724, 1.404, 5.514], [3.748, 4.145, 11.101], [3.842, 2.543, 21.658], [5.592, 3.66, 21.939], [0.345, 5.07, 21.457], [5.585, 5.031, 23.408], [0.828, 6.64, 18.466], [7.55, 0.472, 19.399], [7.24, 4.602, 19.277], [7.345, 1.077, 23.049], [7.342, 10.32, 21.467], [5.915, 5.092, 17.796], [2.091, 10.281, 23.421], [5.488, 2.314, 17.3], [7.339, 7.794, 21.65], [5.682, 9.102, 19.811], [2.136, 9.198, 19.804], [6.167, 3.179, 15.661], [1.997, 7.774, 17.36], [3.862, -0.092, 19.2], [0.295, 5.044, 19.326], [2.13, 2.624, 18.014], [3.83, 5.071, 21.458], [9.297, 2.517, 17.219], [9.095, 3.659, 21.942], [9.088, 5.034, 23.409], [3.598, 9.16, 17.543], [5.552, 3.765, 19.922], [9.097, 10.281, 23.419], [5.592, 10.282, 23.422], [5.589, 8.912, 21.949], [4.13, 5.117, 19.183], [3.839, 10.319, 21.465], [8.461, 0.314, 17.457], [0.344, 2.544, 21.66], [3.835, 6.322, 23.043], [2.092, 3.661, 21.946], [0.597, 0.106, 19.413], [0.344, -0.178, 21.461], [0.338, 7.796, 21.653], [5.596, 2.224, 23.468], [2.084, 7.474, 23.472], [8.281, 6.407, 19.056], [2.109, 5.793, 13.55], [7.446, 2.659, 18.212], [3.843, 1.074, 23.049], [3.253, 0.773, 14.562], [9.922, 1.292, 15.534], [8.344, 9.003, 19.59], [2.095, 2.224, 23.476], [5.59, 7.472, 23.471], [9.105, 3.974, 19.835], [6.833, 5.708, 15.322], [7.337, 6.324, 23.038], [0.47, 1.29, 17.803], [7.335, 5.07, 21.453], [5.347, 6.412, 16.33], [9.09, 8.912, 21.945], [0.344, 1.073, 23.049], [2.281, 1.274, 19.586], [3.608, 6.567, 17.926], [4.278, 10.075, 15.868], [7.346, 2.545, 21.655], [9.085, 7.474, 23.47], [5.82, 0.539, 16.316], [3.891, 3.581, 17.861], [2.088, 8.912, 21.946], [3.838, 7.795, 21.659], [10.188, 6.981, 13.629], [5.574, 1.078, 19.112], [2.089, 5.032, 23.419], [9.093, 2.224, 23.476], [9.31, 1.101, 19.835], [0.338, 6.326, 23.042], [5.0, 8.222, 15.082], [0.262, 9.182, 17.866], [9.87, 10.1, 16.469], [0.321, 3.771, 17.8], [1.81, 2.726, 15.872], [9.175, 8.915, 15.49], [3.682, 3.672, 13.641], [1.674, 7.634, 15.461], [0.794, 1.549, 13.289], [6.966, 7.711, 19.188], [1.286, 7.498, 13.4], [5.784, 6.467, 19.868], [2.129, 4.144, 19.67], [1.558, 1.271, 14.911], [1.307, 10.23, 15.859], [8.669, 3.845, 15.956]]}, "run_times": ["melt and quench of 2 cells with the learned potential PET-MAD, 64 runs (160 atoms): 2,167 to 4,503 s each on 4 vCPUs (AMD EPYC, Intel Xeon).", "r²SCAN relaxation, 128 runs (160 atoms): 120 to 863 s each on 16 vCPUs (AMD EPYC, Intel Xeon).", "HSE06 single point, 4 runs (160 atoms): 440 to 1,287 s each on 16 vCPUs (AMD EPYC, Intel Xeon)."]}